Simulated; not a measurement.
{"formula": "KBi2CuS4", "space_group": "Cmc2_1", "property": "spin–orbit splittings at the band edges", "method": {"name": "r²SCAN with spin–orbit coupling", "program": "dft", "known_error": "In our tests on 11 semiconductors with no atom heavier than tellurium, r²SCAN's split-off energies were typically 5% under the measured ones (in Carrier and Wei, arXiv:cond-mat/0403409), while its gaps are usually too narrow, and its spin splittings have had only one test against measurement (Sakano et al., arXiv:1205.3005)."}, "notes": ["The bands, and so the gap, were made self-consistent with spin–orbit coupling, with no atom moved.", "Coordinates of k are in the reciprocal axes of the conventional cell.", "The remaining notes are on the crystal's structure and ground state.", "The ground state's two gaps alone don't show whether spin–orbit coupling has inverted the bands.", "r²SCAN puts Cu's and Ag's filled d levels too high, so such a compound's gap is typically 0.6 to 1.1 eV too narrow, and can close.", "With spin–orbit coupling a gap in r²SCAN is usually too narrow, unless the bands are inverted, so it needn't be nearer the real one than the gap without."], "caution": "Some of these results are doubtful; see the notes after them.", "structure": {"cell": {"a": 4.022, "b": 13.821, "c": 14.33}, "sites": [["K", "4a", 0, 0.1112, 0], ["Bi", "4a", 0, 0.3493, 0.2098], ["Bi", "4a", 0, 0.3817, 0.827], ["Cu", "4a", 0, 0.1486, 0.5262], ["S", "4a", 0, 0.0158, 0.78], ["S", "4a", 0, 0.2546, 0.373], ["S", "4a", 0, 0.2671, 0.6431], ["S", "4a", 0, 0.4289, 0.0065]], "relaxed_in": "r²SCAN", "starting_structure": "a measured one from the Crystallography Open Database"}, "values": {"r²SCAN_gap_without_the_coupling_eV": 0.88, "r²SCAN_gap_with_the_coupling_eV": 0.31, "valence_top_at": "near k = (0, 0.9, 0)", "conduction_bottom_at": "near k = (0, 0.9, 0)", "valence_spin_splitting_meV": 1, "valence_spin_splitting_coefficient_α_eV_Å": 0.09, "conduction_spin_splitting_meV": 100, "conduction_spin_splitting_coefficient_α_eV_Å": 1.2}, "ground_state": {"method": "r²SCAN", "program": "dft", "energy_above_hull_meV_per_atom": 1, "magnetic_order": "none"}, "notes_on_the_results": {"notes": ["In so narrow a gap the coupling may have inverted the bands, which this calculation doesn't check.", "r²SCAN's gap with the coupling, 0.31 eV, is well under HSE06's with spin–orbit coupling, 0.77, which can make the spin splittings many times too large.", "Without the coupling, neither edge is a threefold level that lies clear of the other bands, so no split-off energy is given.", "Spins at the valence edge: the band's two branches lie within 1 meV of each other. Near the zone-boundary point k = (0, 1, 0) they part by 2αk, with a linear coefficient α of 0.09 eV Å along [1 0 0] and next to nothing across it. The spins keep mostly to one axis, along [0 1 0]. Their component along it makes up 98% of their squared length, with each direction of k weighted by its splitting squared. Rashba's pattern makes up 35% of the spins' squared length, with the same weights.", "Spins at the conduction edge: the band's two branches lie 104 meV apart. The edge lies 0.047 Å⁻¹ from the zone-boundary point k = (0, 1, 0), where time reversal makes them meet, and 28 meV lower than the band there. Near that point they part by 2αk, with a linear coefficient α of 1.17 eV Å along [0 1 0], 0.70 along [1 0 0], and next to nothing at right angles to both. The spins keep mostly to one axis, along [1 0 0]. Their component along it makes up 100% of their squared length, with each direction of k weighted by its splitting squared. But the spin–orbit field that splits the branches keeps less to one axis than the spins do, since they follow it more fully along some axes than along others. The field's share, which is the largest α² over the sum of α² along α's three principal axes, is 73%, and counts as the overall share. Rashba's pattern makes up 55% of the spins' squared length, with the same weights."]}, "run_times": {"this_property": ["r²SCAN+SOC single point with band energies (16 atoms, 48 k-points, with a search for the band edges over many further k-points): 1.7 min on 16 vCPUs (AMD EPYC)."]}}